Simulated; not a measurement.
{"formula": "VFe14Al", "space_group": "Cmmm", "property": "electric field gradients and quadrupole couplings", "method": {"name": "r²SCAN", "program": "dft", "known_error": "In our tests on 74 crystals, none a known magnet or with a U, 83 quadrupole couplings lay typically 10% from the measured ones, but small ones can be far off, and in four salts with nearly degenerate d orbitals Fe's Mössbauer splittings were mostly 1.6 to 3 times too large."}, "notes": ["The gradients are for atoms at rest. Vzz is the tensor's principal value of largest size. A coupling is the size of eQVzz/h, for the isotope's tabulated quadrupole moment Q (Stone, IAEA, INDC(NDS)-0833, 2021). A site's number counts its element's sites in the structure's order.", "The gradients are those of the magnetic state, whose order, uneven filling of the orbitals or slight distortion can give a site a gradient or an asymmetry that the structure's symmetry forbids. Where it makes a site's atoms differ, the largest is given. An NQR line leaves out the hyperfine field of that order, which would split it.", "The remaining notes are on the crystal's structure and ground state.", "r²SCAN puts the magnetic metals Cr, Fe and Co too low in energy beside many of their compounds, so one that has been made can seem unstable, most of all where that element is among its competing phases.", "r²SCAN can give a metal moments that are too large, or that the real one lacks, and can choose the wrong order."], "caution": "Some of these results are doubtful; see the notes after them.", "values": {"sites": {"V": {"Vzz_1e21_V_per_m2": 2.12, "asymmetry": 0.64, "isotope": "51V", "quadrupole_coupling_size_MHz": 2.67, "highest_NQR_line_MHz": 0.546}, "Fe1": {"Vzz_1e21_V_per_m2": 0.57, "asymmetry": 0.54}, "Fe2": {"Vzz_1e21_V_per_m2": 0.52, "asymmetry": 0.47}, "Fe3": {"Vzz_1e21_V_per_m2": -5.31, "asymmetry": 0.99}, "Fe4": {"Vzz_1e21_V_per_m2": 0.8, "asymmetry": 0.08}, "Fe5": {"Vzz_1e21_V_per_m2": 1.38, "asymmetry": 0.9}, "Fe6": {"Vzz_1e21_V_per_m2": 2.42, "asymmetry": 0.94}, "Al": {"Vzz_1e21_V_per_m2": -0.32, "asymmetry": 0.57, "Vzz_axis": "along b", "isotope": "27Al", "quadrupole_coupling_size_MHz": 1.13, "highest_NQR_line_MHz": 0.32}}}, "structure": {"cell": {"a": 5.844, "b": 8.076, "c": 8.076}, "sites": [["V", "2a", 0, 0, 0], ["Fe", "2c", 0.5, 0, 0.5], ["Fe", "2d", 0, 0, 0.5], ["Fe", "4e", 0.25, 0.25, 0], ["Fe", "4f", 0.25, 0.25, 0.5], ["Fe", "8n", 0, 0.254, 0.2489], ["Fe", "8o", 0.2456, 0, 0.2543], ["Al", "2b", 0.5, 0, 0]], "relaxed_in": "r²SCAN", "starting_structure": "a calculated one from the Alexandria database"}, "ground_state": {"method": "r²SCAN", "program": "dft", "energy_above_hull_meV_per_atom": 16, "magnetic_order": "ferrimagnetic"}, "notes_on_the_results": {"notes": ["By Löwdin's projections, Al's p orbital along the axis of Vzz holds 1.00 electrons, and the two across it 0.99 each on average. These counts move charge from anions to cations, so they compare only between sites with like neighbours, and to about 0.03 electron. In our tests an imbalance of under 0.2 electron followed the gradient poorly.", "At V, Fe1, Fe2, Fe3, Fe4, Fe5 and Fe6, a coarser mesh of k-points may change the gradient by up to a quarter, or by 0.04 × 10²¹ V/m² where it is small.", "Where the asymmetry is near 1, Vzz's sign and axis say little."]}, "run_times": {"this_property": ["r²SCAN single point with electric field gradients, 2 runs (16 atoms, spin-polarised): 52 s (500 k-points) and 1.8 min (968 k-points) on 16 vCPUs (AMD EPYC).", "r²SCAN single point (16 atoms, 1,152 k-points, spin-polarised): 3.0 min on 16 vCPUs (AMD EPYC).", "Together these used 91 vCPU-minutes."]}}